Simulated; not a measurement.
{"formula": "Cs2Pd4U6S17", "space_group": "P4/mnc", "property": "refractive index and optical absorption", "method": {"name": "r²SCAN by independent particles, moved to HSE06's gap, without excitons, local fields, phonons or spin–orbit coupling", "program": "dft", "known_error": "We have no test on magnets, and in our tests on 54 other crystals with direct gaps over 1.2 eV, it missed the refractive index measured below the gap by 3% on average."}, "notes": ["Spin–orbit coupling, which is left out, splits a partly filled f shell, and may change the gap and this spectrum markedly.", "The onsets share the error of HSE06's gap. We have no test on such magnets, and in our tests on four magnetic dioxides of actinides HSE06 missed the measured gap by 0.3 eV on average.", "Coordinates of k are in the reciprocal axes of the conventional cell.", "The remaining notes are on the crystal's structure and ground state.", "A partly filled 5f shell has several states in r²SCAN, and a calculation can end in one that is up to 0.1 eV per atom above the lowest, with another gap and another ranking of the magnetic orders.", "The ground state's moments on uranium are the spins alone, without the orbital moments that spin–orbit coupling brings. The real moments on uranium, and their order, may be quite different, or they may vanish.", "r²SCAN puts the filled 5f levels of uranium too high and the empty ones too low, so the real gap may be much wider than r²SCAN's.", "r²SCAN can choose the wrong magnetic order, or give one to a crystal that really has none."], "caution": "Some of these results are doubtful; see the notes after them.", "values": {"refractive_index_at_long_wavelengths": 2.75, "electronic_permittivity": 7.57, "refractive_index_at_589_nm": 3.45, "refractive_index_at_589_nm_by_polarisation": {"across c": 3.53, "along c": 3.32}, "birefringence_at_long_wavelengths": 0.09, "birefringence_at_589_nm": 0.211, "abbe_number": null, "onset_of_direct_absorption_at_1_per_μm_eV": 1.78, "onset_above_band_gap_eV": 0.08, "onset_of_direct_absorption_at_10_per_μm_eV": 2.05, "direct_absorption_at_589_nm_per_μm": 18, "efficiency_of_an_ideal_solar_cell_0.5_μm_thick_by_direct_absorption_percent": 26.3}, "structure": {"cell": {"a": 10.49, "c": 12.917}, "sites": [["Cs", "4e", 0, 0, 0.287], ["Pd", "8h", 0.1426, 0.4311, 0], ["U", "4d", 0, 0.5, 0.25], ["U", "8h", 0.1177, 0.7596, 0], ["S", "2a", 0, 0, 0], ["S", "16i", 0.0772, 0.7015, 0.3708], ["S", "16i", 0.0919, 0.2788, 0.1294]], "relaxed_in": "r²SCAN", "starting_structure": "a calculated one from the Materials Project"}, "ground_state": {"method": "r²SCAN", "program": "dft", "energy_above_hull_meV_per_atom": 0, "magnetic_order": "ferromagnetic"}, "notes_on_the_results": {"notes": ["Every transition is moved up by 1.40 eV, which makes the least direct gap 1.72 eV, as in HSE06. The band gap in HSE06 is 1.70 eV, and without phonons nothing is absorbed between the two.", "The transition across r²SCAN's least direct gap, at a point near k = (0.13, 0.07, 0), is forbidden or nearly so: its Kane energy 2|p|²/m is under 0.01 eV. The first transition at that point whose mean Kane energy is 1 eV or more lies 1.64 eV higher.", "The polarisations' onsets lie close together: their spread, from where one reaches 1 per μm to where all do, is 0.01 eV.", "Up to 9 eV, the mean ε₂, smoothed by 0.1 eV, has peaks of 5.1 at 2.2 eV and 8.3 at 4.4 eV.", "Light of 589 nm lies above the direct gap, so the index there is the real part of a complex one, which we haven't tested and which can change fast with the wavelength. The mean index doesn't rise from 656 nm to 486, where it is 3.34 and 2.71, so it has no Abbe number.", "Sunlight (AM1.5G) offers 22.4 mA/cm² above the band gap of 1.70 eV, of which a film 500 nm thick on a mirror, with no reflection at its front, absorbs 20.4. With only the radiative loss of a perfect absorber with that gap, a film's efficiency would be 26.3%. That is as uncertain as the absorption near the edge.", "The shift exceeds the gap that it corrects, so the strength of the absorption near the edge is uncertain. Where that absorption is strong, the index is uncertain too, even at long wavelengths. In a magnet one shift for all transitions is crude, and those within an ion's own shell, which colour many such crystals, are missing. With uranium, spin–orbit coupling could lower the edge by anything from almost nothing to about 1.2 eV, and no value from this spectrum is corrected for that. If p, d or f levels of uranium form a band edge, spin–orbit coupling mixes them, which can brighten a weak or forbidden transition, though not one that parity forbids. r²SCAN misplaces the f levels of uranium, so the transitions from or to them are unreliable.", "The remaining notes are on the crystal's structure and ground state.", "The ground state's band edges weren't searched for again with spin–orbit coupling, so its gap with that may be too wide."]}, "run_times": {"this_property": ["HSE06 single point with band energies, 2 runs (58 atoms, 4 k-points, bands at 1 k-point, spin-polarised): 46 min to 1.9 h each on 32 vCPUs.", "PBEsol+U single point, with its SCF unconverged (58 atoms, 2 k-points, spin-polarised): 8.8 min on 4 vCPUs (Intel Xeon).", "PBEsol+U single point (58 atoms, 2 k-points, spin-polarised): 15 min on 16 vCPUs (Intel Xeon).", "PBEsol+U search for the lowest filling of the orbitals, with its SCF unconverged (58 atoms, 2 k-points, spin-polarised, light settings): 13 min on 4 vCPUs (Intel Xeon).", "r²SCAN single point with independent-particle optics (58 atoms, 36 k-points, 442 empty bands, k·p interpolation between the k-points, spin-polarised): 83 min on 32 vCPUs (Intel Xeon).", "r²SCAN single point with independent-particle optics (58 atoms, 36 k-points, 1 k-point for the optics, 255 empty bands, spin-polarised): 12 min on 16 vCPUs (Intel Xeon).", "Together these used 138 vCPU-hours."]}}